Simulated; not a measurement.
{"formula": "PdCuAu5", "space_group": "Cmmm", "property": "electric field gradients and quadrupole couplings", "method": {"name": "r²SCAN", "program": "our DFT code", "known_error": "These runs use's own PAW data, which differ from the ground state's."}, "notes": ["The gradients are for atoms at rest. Vzz is the tensor's principal value of largest size. A coupling is the size of eQVzz/h, for the isotope's tabulated quadrupole moment Q (Stone, IAEA, INDC(NDS)-0833, 2021). A site's number counts its element's sites in the structure's order.", "Spin–orbit coupling is left out, which can move the gradients at and beside Au. In our tests it moved some heavy elements' by next to nothing, and Bi's in Bi₂Se₃ by over half."], "caution": "Some of these results are doubtful; see the notes after them.", "structure": {"cell": {"a": 5.624, "b": 7.717, "c": 5.733}, "sites": [["Pd", "2a", 0, 0, 0], ["Cu", "2c", 0.5, 0, 0.5], ["Au", "2d", 0, 0, 0.5], ["Au", "8m", 0.25, 0.25, 0.2442]], "relaxed_in": "r²SCAN", "starting_structure": "a calculated one from the Alexandria database"}, "values": {"sites": {"Pd": {"Vzz_1e21_V_per_m2": 1.81, "asymmetry": 0.43, "isotope": "105Pd", "quadrupole_coupling_size_MHz": 28.9, "highest_NQR_line_MHz": 8.39}, "Cu": {"Vzz_1e21_V_per_m2": 1.25, "asymmetry": 0.22, "isotope": "63Cu", "quadrupole_coupling_size_MHz": 6.67, "highest_NQR_line_MHz": 3.36}, "Au1": {"Vzz_1e21_V_per_m2": 6.68, "asymmetry": 0.81, "Vzz_axis": "along a (towards a neighbouring Cu)", "isotope": "197Au", "quadrupole_coupling_size_MHz": 88.4, "highest_NQR_line_MHz": 48.8}, "Au2": {"Vzz_1e21_V_per_m2": 14.7, "asymmetry": 0.77, "Vzz_axis": "at 74° to its shortest bond (to Pd)", "isotope": "197Au", "quadrupole_coupling_size_MHz": 194, "highest_NQR_line_MHz": 106}}}, "ground_state": {"method": "r²SCAN", "program": "our DFT code", "energy_above_hull_meV_per_atom": 101, "magnetic_order": "none"}, "notes_on_the_results": {"notes": ["By Löwdin's projections in our DFT code, Au1's d orbitals hold 9.73 electrons, and dxy + dx²−y² − (dxz + dyz)/2 − dz² is −0.01, with z along the axis of Vzz; Au2's d orbitals hold 9.76 electrons, and dxy + dx²−y² − (dxz + dyz)/2 − dz² is −0.04, with z along the axis of Vzz. These counts move charge from anions to cations, so they compare only between sites with like neighbours, and to about 0.03 electron. A positive imbalance makes Vzz more positive, but uneven p orbitals, which aren't counted, often outweigh it.", "The gradient at Pd is what is left of large parts that cancel. In our repeats of gradients over 0.3 × 10²¹ V/m² that passed our other checks, our DFT code's and VASP's sizes differed by over a quarter at 3 of 36 sites of Pd.", "The gradient at Au1 and Au2 is less sure than the known error says. Those of linear gold(I) were 11 to 38% too small, and those of square-planar gold(III) up to 1.9 mm/s off, most of all where the measured one is near zero.", "At Pd and Cu, a coarser mesh of k-points may change the gradient by up to a quarter, or by 0.04 × 10²¹ V/m² where it is small.", "Where the asymmetry is near 1, Vzz's sign and axis say little."]}, "run_times": {"this_property": ["Our DFT code, r²SCAN single point with electric field gradients (7 atoms, 3,150 k-points): 1.9 min on 4 vCPUs (Intel Xeon).", "Our DFT code, r²SCAN single point with electric field gradients on a coarser k-mesh as a check (7 atoms, 1,536 k-points): 2.0 min on 4 vCPUs (Intel Xeon).", "Our DFT code, r²SCAN single point (7 atoms, 810 k-points): 60 s on 4 vCPUs (Intel Xeon).", "Together these used 20 vCPU-minutes."]}}